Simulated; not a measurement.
{"formula": "CeCoOSe2", "space_group": "C2/m", "property": "band gap", "method": {"name": "HSE06, without phonons or spin–orbit coupling", "program": "dft", "known_error": "In our tests HSE06 gave no result for about one crystal in 500."}, "notes": ["The remaining notes are on the crystal's structure and ground state.", "r²SCAN leaves the 4f electron of trivalent Ce at the Fermi level, which can make an insulator a metal. A partly filled 4f shell has several states in r²SCAN, and a calculation can end in one that is up to 0.1 eV per atom above the lowest.", "Without a U, r²SCAN can turn an insulating sulfide or selenide with moments into a metal, as r²SCAN did GaV₄S₈ in our tests, though most such metals had no gap in HSE06 either.", "r²SCAN can give a metal moments that are too large, or that the real one lacks, and can choose the wrong order."], "structure": {"cell": {"a": 11.182, "b": 3.834, "c": 8.18, "beta": 91.07}, "sites": [["Ce", "4i", 0.2291, 0, 0.3057], ["Co", "2a", 0, 0, 0], ["Co", "2d", 0, 0.5, 0.5], ["O", "4i", 0.3261, 0, 0.5619], ["Se", "4i", 0.0472, 0, 0.711], ["Se", "4i", 0.3639, 0, 0.9748]], "relaxed_in": "r²SCAN", "starting_structure": "a calculated one, made by putting other elements into a structure from the Materials Project or the Crystallography Open Database and relaxing it with the learned potential PET-OMat"}, "values": {"band_gap_eV": null}, "ground_state": {"method": "r²SCAN", "program": "dft", "energy_above_hull_meV_per_atom": 66, "band_gap_eV": 0.0, "magnetic_order": "antiferromagnetic"}, "notes_on_the_results": {"notes": ["HSE06 gave no result. The run of HSE06 didn't finish."]}, "run_times": {"this_property": ["HSE06 single point with band energies, unfinished (20 atoms, 48 k-points, bands at 8 k-points, spin-polarised): 10 h on 32 vCPUs (Intel Xeon).", "PBEsol+U single point, 6 runs (20 atoms, 12 k-points, spin-polarised): 65 s to 14 min each on 4 vCPUs (Intel Xeon), summing to 23 min.", "PBEsol+U search for the lowest filling of the orbitals (20 atoms, 12 k-points, spin-polarised, light settings): 7.4 min on 16 vCPUs (Intel Xeon).", "HSE06 single point with band energies, with its SCF unconverged, 2 runs (20 atoms, 48 k-points, bands at 8 k-points, spin-polarised): 8.7 to 15 min each on 32 vCPUs (Intel Xeon).", "Together these used 336 vCPU-hours."]}}